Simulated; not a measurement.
{"formula": "As2S3", "space_group": "P2_1/c", "property": "relaxed structure and ground state", "method": {"name": "B3LYP", "program": "dft", "in_general": "The crystal is relaxed with density functional theory in a plane-wave PAW code, using B3LYP, a hybrid functional that was fitted to molecules, with a fifth of exact exchange, with spin. DFT starts from a learned potential's guess (PET-MAD or PET-OMat) where that lies near the starting structure, and from the starting structure too where the guess goes far. A few collinear magnetic orders are tried wherever a moment survives, and the relaxation keeps the starting symmetry unless such an order lowers it. All this is at 0 K, for perfectly ordered crystals, without zero-point energy, spin–orbit coupling, a Hubbard U or long-range dispersion forces. Here r²SCAN relaxes each crystal first and searches its magnetic orders. B3LYP then relaxes it again on a coarser k-mesh, and its energy is corrected to the usual mesh by the change that r²SCAN shows between the two. In HSE06, where we tested it, that leaves an error of about 2 meV per atom in an insulator, and up to 20 in a metal. Where both functionals give a crystal no moments and a gap of over 0.15 eV, and r²SCAN shows that the coarser mesh displaces its structure, that is corrected in the same way."}, "caution": "Some of these results are doubtful; see the notes after them.", "structure": {"cell": {"a": 4.977, "b": 12.858, "c": 12.322, "beta": 113.81}, "sites": [["As", "4e", -0.1633, 0.3101, 0.1012], ["As", "4e", 0.1391, 0.1898, -0.0965], ["S", "4e", 0.2608, 0.7397, 0.2476], ["S", "4e", -0.0571, 0.1543, 0.0381], ["S", "4e", 0.6285, 0.6543, 1.0333]], "relaxed_in": "B3LYP", "starting_structure": "a measured one from the Crystallography Open Database", "before_relaxation": {"space_group": "P2_1/c", "cell": {"a": 4.256, "b": 9.577, "c": 12.191, "beta": 109.75}, "sites": [["As", "4e", 0.098, 0.3083, 0.2353], ["As", "4e", 0.374, 0.1788, 0.0132], ["S", "4e", 0.0634, 0.7065, 0.1223], ["S", "4e", 0.1627, 0.1028, 0.1526], ["S", "4e", 0.3934, 0.6213, 0.9015]]}}, "values": {"volume_Å3_per_atom": 36.07, "density_g_per_cm3": 2.27, "formation_energy_eV_per_atom": -0.158, "band_gap_eV": 3.63, "least_direct_gap_eV": 3.69, "magnetic_order": "none"}, "measured": ["The calculation began from the structure of COD 9008211 (Mullen and Nowacki, Zeitschrift für Kristallographie 136, 48, 1972)."], "notes_on_the_results": {"notes": ["Relaxed As₂S₃: space group P2_1/c, 20 atoms in the primitive cell, 36.07 Å³ per atom, 2.27 g/cm³", "Neighbours: As1 has 3 S (1 at 2.28 and 2 at 2.29 Å) [AsS₃ trigonal pyramid]. As2 has 3 S (1 at 2.28 and 2 at 2.29 Å) [AsS₃ trigonal pyramid]. S1 has 2 As at 2.29 Å (96° apart). S2 has 2 As at 2.28 and 2.29 Å (107° apart). S3 has 2 As at 2.28 and 2.29 Å (107° apart).", "The strongest bonds, judged by their lengths, form layers, and the shortest contact between those is S–S at 4.15 Å.", "DFT ends in this structure both from the starting structure and from a learned potential's guess.", "Formation energy: −0.158 eV per atom, from grey As (space group R-3m) and orthorhombic S₈ (space group Fddd).", "Magnetism: no moments.", "r²SCAN had relaxed the crystal to 25.71 Å³ per atom.", "Band gap (B3LYP): 3.63 eV, indirect, from a point near k = (0.29, 0, −0.29) to Γ. The least direct gap is 3.69 eV, at a point near k = (0, 0.15, 0.15). On this structure r²SCAN's gap is 2.58 eV, and its least direct gap is 2.67 eV. Here k is in the reciprocal axes of the conventional cell."], "on_the_method": {"caveats": ["Its layers, chains or molecules are all but unbound in this functional, so its volume probably depends on where the relaxation stopped."]}}, "run_times": {"this_calculation": ["r²SCAN single point, 3 runs (20 atoms): from 16 s (8 k-points) to 2.3 min (20 k-points, spin-polarised) on 4 vCPUs (Intel Xeon), summing to 3.7 min.", "r²SCAN single point (20 atoms, 72 k-points): 16 s on 16 vCPUs (AMD EPYC).", "r²SCAN relaxation, 3 runs (20 atoms): from 34 s (12 k-points, 7 steps) to 53 s (84 k-points, 2 steps) on 16 vCPUs (Intel Xeon), summing to 2.2 min.", "r²SCAN relaxation (20 atoms, 12 k-points, 6 steps): 2.8 min on 4 vCPUs (Intel Xeon).", "B3LYP relaxation, 2 runs (20 atoms): 6.9 min (8 k-points, 2 steps) and 51 min (12 k-points, 33 steps) on 16 vCPUs.", "r²SCAN single point with band energies, 3 runs (20 atoms, 12 k-points): from 12 s (bands at 27 k-points) to 16 s (bands at 35 k-points) on 16 vCPUs (AMD EPYC), summing to 42 s.", "B3LYP single point with band energies (20 atoms, 12 k-points, bands at 3 k-points): 1.7 min on 32 vCPUs (AMD EPYC).", "Together these used 18 vCPU-hours."]}}